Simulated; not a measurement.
{"formula": "BaAu2Ga", "space_group": "Pnma", "property": "relaxed structure and formation energy", "method": {"name": "r²SCAN", "program": "dft", "known_error": "On alloys and other crystals with few anions or none in our tests, it missed measured formation enthalpies by 0.05 eV per atom and volumes by 1.5% on average. Its competing phases and elements may have used any of our builds. Put on one zero, their energies agreed within 0.13 meV per atom in nine of ten, but about one magnetic run in fifty ended in another state."}, "notes": ["A learned potential took the relaxation's first steps, and DFT finished it. No distortion of lower symmetry was looked for, except any that an order of spins or orbitals brings, so the crystal may be unstable against one.", "The values with spin–orbit coupling rest on a further run, with no atom moved. All the others leave it out.", "The hull is built from a list of measured and predicted phases of these elements, in the same method. Most of those were relaxed by a learned potential and then loosely by DFT, which in a few left the potential's cell as it was.", "In our tests the cohesive energies of 22 transition metals missed by 0.4 eV per atom on average, and a compound carries its elements' errors in proportion.", "The states at the Fermi level are averaged over about 0.1 eV.", "The formation energy is relative to bcc Ba, fcc Au and α-Ga."], "values": {"formation_energy_eV_per_atom": -0.631, "energy_above_hull_meV_per_atom": 66, "cohesive_energy_eV_per_atom": 3.56, "band_gap_eV": 0.0, "states_at_fermi_level_per_eV_per_atom": 0.26, "unenhanced_sommerfeld_coefficient_mJ_per_K2_per_mol_of_atoms": 0.62, "density_g_per_cm3": 10.25, "volume_Å3_per_atom": 24.35, "magnetic_order": "none", "formation_energy_with_spin_orbit_eV_per_atom": -0.632, "band_gap_with_spin_orbit_eV": 0.0, "states_at_fermi_level_with_spin_orbit_per_eV_per_atom": 0.25, "dimensions_of_bonding": 3, "is_polar": false, "nearest_neighbours_Å": {"Au–Ga": 2.62, "Ba–Au": 3.25}, "neighbours": {"Ba": "8 Au at 3.25 to 3.55 Å, 5 Ga (2 at 3.45, 1 at 3.57 and 2 at 3.92 Å) and 2 Ba at 4.09 Å", "Au": "3 Ga (1 at 2.62, 1 at 2.73 and 1 at 3.08 Å), 4 Au (1 at 2.78, 1 at 3.32 and 2 at 3.53 Å) and 4 Ba at 3.25 to 3.55 Å", "Ga": "6 Au (2 at 2.62, 2 at 2.73 and 2 at 3.08 Å) and 3 Ba (2 at 3.45 and 1 at 3.57 Å)"}, "lowest_mixture_of_other_formulas": [{"formula": "BaAu2Ga2", "space_group": "P4/nmm", "share_of_atoms": 0.625, "formation_energy_eV_per_atom": -0.625, "structure_is_by_analogy": true}, {"formula": "BaAu2", "space_group": "P6/mmm", "share_of_atoms": 0.375, "formation_energy_eV_per_atom": -0.816, "structure_is_from": "the Materials Project"}], "energy_above_that_mixture_meV_per_atom": 66}, "structure": {"cell": {"a": 8.476, "b": 7.105, "c": 6.468}, "sites": [["Ba", "4c", 0.0219, 0.25, 0.1534], ["Au", "8d", 0.1804, 0.0546, 0.5801], ["Ga", "4c", 0.3601, 0.25, 0.8568]], "relaxed_in": "r²SCAN", "before_relaxation": {"source": "a guess, made by putting other elements into a known structure and scaling its cell", "space_group": "Pnma", "cell": {"a": 8.257, "b": 7.485, "c": 6.429}, "sites": [["Ba", "4c", 0.0235, 0.25, 0.1472], ["Au", "8d", 0.182, 0.0536, 0.5826], ["Ga", "4c", 0.3707, 0.25, 0.8586]]}}, "notes_on_the_results": {"notes": ["Another structure of this formula, one built by analogy with a form of BaCu₂Ga, in space group R-3m, lies 25 meV per atom above the crystal.", "No lower state came from starting with parallel spins.", "It has no gap, as the valence and conduction bands overlap, by at least 0.48 eV.", "With spin–orbit coupling it has no gap, as the valence and conduction bands overlap by at least 0.38 eV. Without it there is none, as they overlap by at least 0.48 eV. The two overlaps come from different k-points, so a change in them needn't all be the coupling's."]}, "run_times": {"relaxation_and_ground_state": ["The learned potential PET-MAD, first guess at the structure, which DFT may not use (16 atoms): 13 s on 4 vCPUs (AMD EPYC).", "r²SCAN single point, 2 runs (16 atoms): 22 s (96 k-points, light settings) and 35 s (24 k-points, spin-polarised) on 4 vCPUs (Intel Xeon).", "r²SCAN single point, 3 runs (16 atoms): from 10 s (96 k-points, spin-polarised, light settings) to 20 s (240 k-points) on 16 vCPUs, summing to 43 s.", "r²SCAN relaxation (16 atoms, 120 k-points, 6 steps): 20 s on 16 vCPUs (Intel Xeon).", "r²SCAN single point with band energies, 4 runs (16 atoms, 120 k-points): from 17 s (bands at 44 k-points) to 54 s (bands at 128 k-points) on 16 vCPUs, summing to 2.4 min.", "r²SCAN single point with density of states (16 atoms, 54 k-points, 432-point k-mesh for the density of states): 18 s on 16 vCPUs (AMD EPYC).", "r²SCAN+SOC single point with density of states (16 atoms, 54 k-points, 432-point k-mesh for the density of states): 46 s on 16 vCPUs (AMD EPYC).", "r²SCAN+SOC single point with band energies (16 atoms, 54 k-points, bands at 14 k-points): 22 s on 16 vCPUs (AMD EPYC).", "Together these used 82 vCPU-minutes."]}}